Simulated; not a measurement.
{"formula": "Ca(O2)Br", "space_group": "C2/m", "property": "band gap", "method": {"name": "HSE06, without phonons or spin–orbit coupling, but for the values that name the coupling", "program": "dft", "known_error": "In our tests on 150 semiconductors to which it gave 1 to 4 eV, HSE06 missed the measured gap by 0.3 eV on average, and was up to about 1 eV too narrow in ionic ones."}, "notes": ["Coordinates of k are in the reciprocal axes of the conventional cell."], "structure": {"cell": {"a": 12.698, "b": 5.795, "c": 4.293, "beta": 91.96}, "sites": [["Ca", "4i", 0.135, 0, 0.2569], ["Br", "4i", 0.3065, 0, 0.768], ["O", "8j", 0.0447, 0.1158, 0.7194]], "relaxed_in": "r²SCAN", "starting_structure": "a calculated one from the Open Quantum Materials Database"}, "values": {"band_gap_eV": 1.91, "gap_type": "indirect", "valence_top_at": "zone-boundary point k = (1, 0, −0.5)", "conduction_bottom_at": "zone-boundary point k = (0, 0, 0.5)", "least_direct_gap_eV": 1.97, "least_direct_gap_at": "zone-boundary point k = (0, 0, 0.5)", "band_gap_with_spin_orbit_eV": 1.91}, "ground_state": {"method": "r²SCAN", "program": "dft", "energy_above_hull_meV_per_atom": 80, "band_gap_eV": 0.66, "magnetic_order": "none"}, "notes_on_the_results": {"notes": ["Spin–orbit coupling doesn't change the gap in r²SCAN on this structure, and so is taken not to change HSE06's."]}, "run_times": {"this_property": ["HSE06 single point with band energies (8 atoms, 120 k-points, bands at 1 k-point): 19 s on 16 vCPUs (Intel Xeon 6975P-C).", "r²SCAN+SOC single point with band energies (8 atoms, 120 k-points, with a search for the band edges over many further k-points): 13 s on 16 vCPUs (Intel Xeon).", "Together these used 8.5 vCPU-minutes.", "Of these, the runs added for a study of the band edges with spin–orbit coupling (methods run: r²SCAN+SOC) used 3.5 vCPU-minutes.", "A calculation may also rest on runs that weren't added for it."]}}